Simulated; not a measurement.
{"formula": "RbAg2SbS4", "space_group": "P3_221", "property": "relaxed structure and ground state", "method": {"name": "PBE0", "program": "dft", "in_general": "The crystal is relaxed with density functional theory in a plane-wave PAW code, using PBE0, a hybrid functional with a quarter of exact exchange, with spin. DFT starts from a learned potential's guess (PET-MAD or PET-OMat) where that lies near the starting structure, and from the starting structure too where the guess goes far. A few collinear magnetic orders are tried wherever a moment survives, and the relaxation keeps the starting symmetry unless such an order lowers it. All this is at 0 K, for perfectly ordered crystals, without zero-point energy, spin–orbit coupling, a Hubbard U or long-range dispersion forces. Here r²SCAN relaxes each crystal first and searches its magnetic orders. PBE0 then relaxes it again on a coarser k-mesh, and its energy is corrected to the usual mesh by the change that r²SCAN shows between the two. In HSE06, where we tested it, that leaves an error of about 2 meV per atom in an insulator, and up to 20 in a metal. Where both functionals give a crystal no moments and a gap of over 0.15 eV, and r²SCAN shows that the coarser mesh displaces its structure, that is corrected in the same way.", "caveats": ["PBE0 is meant for wide gaps. In our tests, those that it put under 5 eV were 0.5 eV too wide on average, though ZnO's and AgCl's were a little too narrow."]}, "values": {"volume_Å3_per_atom": 27.31, "density_g_per_cm3": 4.19, "formation_energy_eV_per_atom": -0.494, "band_gap_eV": 2.52, "least_direct_gap_eV": 2.64, "magnetic_order": "none"}, "structure": {"cell": {"a": 6.703, "c": 16.847}, "sites": [["Rb", "3a", 0.4402, 0, "2/3"], ["Ag", "6c", 0.0875, 0.3946, 0.5733], ["Sb", "3b", 0.2811, 0, "1/6"], ["S", "6c", 0.0259, 0.4997, 0.9454], ["S", "6c", 0.0871, 0.7594, 0.5069]], "relaxed_in": "PBE0", "starting_structure": "a measured one from the Crystallography Open Database", "before_relaxation": {"space_group": "P3_221", "cell": {"a": 6.63, "c": 16.7}, "sites": [["Rb", "3a", 0.443, 0, "2/3"], ["Ag", "6c", 0.0979, 0.3807, 0.5705], ["Sb", "3b", 0.2782, 0, "1/6"], ["S", "6c", 0.0198, 0.4934, 0.9467], ["S", "6c", 0.0924, 0.7598, 0.5079]]}}, "measured": ["Measured at an unlisted temperature: a = 6.630 Å and c = 16.700 Å (Schimek et al., Journal of Solid State Chemistry, 1996; COD 1509707). The relaxed volume is 3.1% larger. In the measured cell, the relaxed fractional coordinates put every atom within 0.15 Å of its measured place."], "notes_on_the_results": {"notes": ["Relaxed RbAg₂SbS₄: space group P3_221, 24 atoms in the primitive cell, 27.31 Å³ per atom, 4.19 g/cm³", "Neighbours: Rb has 8 S at 3.41 to 3.52 Å. Ag has 4 S (2 at 2.53, 1 at 2.69 and 1 at 2.73 Å) [AgS₄, with angles of 93 to 141°]. Sb has 4 S (2 at 2.34 and 2 at 2.35 Å) [SbS₄ tetrahedron]. S1 has 1 Sb at 2.34 Å, 2 Ag at 2.53 and 2.73 Å and 2 Rb at 3.47 and 3.52 Å. S2 has 1 Sb at 2.35 Å, 2 Ag at 2.53 and 2.69 Å and 2 Rb at 3.41 and 3.50 Å. The shortest Rb–Ag distance is 3.86 Å and Ag–Sb 3.87 Å.", "DFT ends in this structure both from the starting structure and from a learned potential's guess. Those two relaxations were in r²SCAN, from whose result PBE0 went on.", "Formation energy: −0.494 eV per atom, from bcc Rb (space group Im-3m), fcc Ag (space group Fm-3m), rhombohedral Sb (space group R-3m) and orthorhombic S₈ (space group Fddd).", "Magnetism: no moments.", "r²SCAN had relaxed the crystal to 26.89 Å³ per atom.", "Band gap (PBE0): 2.52 eV, indirect, from A to Γ. At their nearest, the two edges' k-points lie 0.19 Å⁻¹ apart. The least direct gap is 2.64 eV, at Γ. On this structure r²SCAN's gap is 1.17 eV, and its least direct gap is 1.29 eV. PBE0 is meant for wide gaps. In our tests, those that it put under 5 eV were 0.5 eV too wide on average, though ZnO's and AgCl's were a little too narrow."]}, "run_times": {"this_calculation": ["r²SCAN single point, 2 runs (24 atoms, 36 k-points, spin-polarised): 10 to 13 s each on 16 vCPUs (AMD EPYC).", "r²SCAN single point, 3 runs (24 atoms): from 15 s (9 k-points) to 49 s (72 k-points) on 4 vCPUs (AMD EPYC), summing to 89 s.", "r²SCAN relaxation (24 atoms, 36 k-points, 5 steps): 12 s on 16 vCPUs (AMD EPYC).", "r²SCAN relaxation (24 atoms, 9 k-points, 4 steps): 12 s on 4 vCPUs (AMD EPYC).", "PBE0 relaxation (24 atoms, 9 k-points, 6 steps): 55 s on 16 vCPUs (AMD EPYC).", "r²SCAN single point with band energies (24 atoms, 36 k-points, bands at 14 k-points): 11 s on 16 vCPUs (AMD EPYC).", "r²SCAN single point with band energies (24 atoms, 36 k-points, bands at 6 k-points): 36 s on 4 vCPUs (AMD EPYC).", "PBE0 single point with band energies (24 atoms, 36 k-points, bands at 1 k-point): 1.9 min on 32 vCPUs (Intel Xeon).", "Together these used 97 vCPU-minutes."]}}